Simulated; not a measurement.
{"formula": "LiTiVO5", "space_group": "C2/c", "property": "electric field gradients and quadrupole couplings", "method": {"name": "r²SCAN", "program": "dft", "known_error": "In our tests on 74 crystals, 83 quadrupole couplings of various elements lay typically 10% from the measured ones, and within 25% four times in five, though small ones can be far off."}, "notes": ["The gradients are for atoms at rest. Vzz is the tensor's principal value of largest size. A coupling is the size of eQVzz/h, for the isotope's tabulated quadrupole moment Q (Stone, IAEA, INDC(NDS)-0833, 2021). A site's number counts its element's sites in the structure's order.", "The remaining notes are on the crystal's structure and ground state.", "In a chromate or an alkali metal's vanadate, the gap in r²SCAN can be too wide, as four were by 15 to 23% in our tests."], "caution": "Some of these results are doubtful; see the notes after them.", "values": {"sites": {"Li": {"Vzz_1e21_V_per_m2": 0.22, "asymmetry": 0.26, "isotope": "7Li", "quadrupole_coupling_size_MHz": 0.211, "highest_NQR_line_MHz": 0.107}, "Ti": {"Vzz_1e21_V_per_m2": -8.7, "asymmetry": 0.36, "isotope": "49Ti", "quadrupole_coupling_size_MHz": 52.0, "highest_NQR_line_MHz": 11.0}, "V": {"Vzz_1e21_V_per_m2": 1.39, "asymmetry": 0.54, "Vzz_axis": "along a", "isotope": "51V", "quadrupole_coupling_size_MHz": 1.75, "highest_NQR_line_MHz": 0.364}, "O1": {"Vzz_1e21_V_per_m2": 0.73, "asymmetry": 0.65, "isotope": "17O", "quadrupole_coupling_size_MHz": 0.449, "highest_NQR_line_MHz": 0.126}, "O2": {"Vzz_1e21_V_per_m2": 2.62, "asymmetry": 0.86, "isotope": "17O", "quadrupole_coupling_size_MHz": 1.62, "highest_NQR_line_MHz": 0.439}, "O3": {"Vzz_1e21_V_per_m2": 2.7, "asymmetry": 0.33, "isotope": "17O", "quadrupole_coupling_size_MHz": 1.67, "highest_NQR_line_MHz": 0.491}}}, "structure": {"cell": {"a": 6.342, "b": 8.999, "c": 7.089, "beta": 113.35}, "sites": [["Li", "4e", 0, 0.286, 0.25], ["Ti", "4a", 0, 0, 0], ["V", "4e", 0, 0.6945, 0.25], ["O", "4e", 0, 0.0716, 0.25], ["O", "8f", 0.1371, 0.1946, 0.635], ["O", "8f", 0.1911, 0.4169, 0.9303]], "relaxed_in": "r²SCAN", "starting_structure": "a calculated one from the Alexandria database"}, "ground_state": {"method": "r²SCAN", "program": "dft", "energy_above_hull_meV_per_atom": 43, "magnetic_order": "none"}, "notes_on_the_results": {"notes": ["By Löwdin's projections, V's d orbitals hold 3.24 electrons, and dxy + dx²−y² − (dxz + dyz)/2 − dz² is +0.04, with z along the axis of Vzz. These counts move charge from anions to cations, so they compare only between sites with like neighbours, and to about 0.03 electron. A positive imbalance makes Vzz more positive, but uneven p orbitals, which aren't counted, often outweigh it.", "Where the asymmetry is near 1, Vzz's sign and axis say little."]}, "run_times": {"this_property": ["r²SCAN single point with electric field gradients (16 atoms, 245 k-points): 10 s on 16 vCPUs (Intel Xeon).", "r²SCAN single point (16 atoms, 245 k-points): 28 s on 16 vCPUs (Intel Xeon).", "Together these used 10 vCPU-minutes."]}}